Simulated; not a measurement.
{"fragment": "SiH3SiH2SiH2", "formula": "Si3H7", "face": "TaSi₂(10-12)", "about": "Part of a network of reactions for the thermal atomic layer deposition of TaSi2 on itself. The slab was cut from the crystal at rev-vdW-DF2's lattice (a = 4.800, c = 6.586 Å), and is 7.6 Å thick, with its lowest 52% of atoms held and Si outermost. In rev-vdW-DF2 it had the lowest surface energy of 24 endings of 6 low-index faces that aren't polar, each in its smallest cell, at chemical potentials midway between those of the film's equilibria with its two neighbouring solids. In rev-vdW-DF2's tests of this slab with Cl, CO and an adatom, a finer k-mesh than the energies' moved an energy of adsorption by up to 0.009 eV (0.6%), a wider cell (where the site was the same) by 0.01 eV (0.7%), and more held layers by 0.06 eV (3.8%), where the percentages are of those energies' mean size.", "method": "Plane-wave PAW DFT. rev-vdW-DF2 made the structures and vibrations, from starts that learned potentials proposed, and r²SCAN+rVV10, optB88-vdW and RPBE are single points on those structures. optB88-vdW is close kin to rev-vdW-DF2, so their agreement shows little, and RPBE has no dispersion, so it binds large fragments too weakly. A star marks what is adsorbed. Each fragment is alone in its cell on a clean face, where a film that grows is crowded and rough. Energies are electronic, with no zero-point energy unless they say so. The slab is Ta27Si60, with its lowest 45 atoms held, in a cell of 1.53 nm² by 25 Å, with a dipole correction. Its k-mesh is 2×2 shifted for structures and 3×3 shifted for energies, which are extrapolated from a Gaussian smearing of 0.2 eV. Each energy had a search for lower electronic states. rev-vdW-DF2's also tested for a magnet, and the other methods have spin only where it found one. Free molecules and solids were relaxed in rev-vdW-DF2 too, in cells and meshes of their own, and each method has one cutoff for them and the slab. Atoms count as bonded within 1.22 times the sum of their covalent radii plus 0.1 Å, and hollows of different stacking aren't told apart. Wavenumbers are with the slab held still, so by the reduced mass the stretch of a bond to one of its atoms is too low, by up to about half where that atom is much the lighter.", "search": "The learned potential PET-MAD relaxed 112 starts, which were made by docking it at random sites. It then tried 64 changes to the lowest. Another learned potential relaxed 144 more starts. DFT relaxed 4 of the proposed structures.", "known_errors": ["Against 9 binding energies of H, O and small molecules on Ru, Rh and Ir, derived from measurements, the mean absolute error was 0.33 eV (29% of the mean size) in rev-vdW-DF2, 0.49 (43%) in r²SCAN+rVV10, 0.33 (29%) in optB88-vdW and 0.29 (25%) in RPBE. In rev-vdW-DF2, all of them were too strong. RPBE's error is mostly that of NH₃ and two alkanes, which it binds too weakly or not at all. In rev-vdW-DF2, 7 differences between them of over 0.2 eV (0.61 on average) were 25% off, and 100% had the right sign. So rev-vdW-DF2 missed our pass mark (0.2 eV and 25%, with differences under 50% off and 85% right in sign). Trends between faces are barely tested. No measured case had a halogen, a precursor or a large ligand, or was on Mo or a compound.", "A random 75 early fragments were searched again, about three times as hard and from another seed. In rev-vdW-DF2 that found a state over 0.1 eV lower (3% of a mean formation energy) in 6 of them, by at most 0.8 eV. The larger ones among them had had about 50 to 65 starts on PET-MAD, where later ones have 112."], "first_starts_that_became_something_else_on_PET-MAD": {"SiH2SiH2SiH2* + H*": 9, "SiH3SiHSiH2* + H*": 7, "SiH3SiH2SiH* + H*": 5, "SiH3SiH2* + SiH2*": 3, "others": 1}, "formation_energy_eV": {"reaction": "3 SiH4(g) → SiH3SiH2SiH2* + 2.5 H2(g)", "rev-vdW-DF2": -1.63, "r²SCAN+rVV10": -1.74, "optB88-vdW": -1.34, "RPBE": -0.37, "range": "1.37 eV, 108% of their mean size (0.40 eV without RPBE)", "signs": "agree"}, "in_rev-vdW-DF2": {"bonded": "Si to 1 Si and 1 Ta; H to 1 Ta (×3); Si to 1 Si and 2 Ta", "bonds_to_the_slab_Å": {"Si1–Si(s)": [2.31], "Si1–Ta(s)": [2.84], "H2–Ta(s)": [2.01], "Si7–Si(s)": [2.64], "Si7–Ta(s)": [2.71, 2.75], "H9–Ta(s)": [1.91], "H10–Ta(s)": [1.91]}, "own_bonds_Å": {"Si1–H2": 1.61, "Si1–H3": 1.5, "Si1–Si4": 2.33, "Si4–H5": 1.5, "Si4–H6": 1.5, "Si4–Si7": 2.37, "Si7–H8": 1.51, "Si7–H9": 1.74, "Si7–H10": 1.7}, "bader_charge_e": -0.65, "bader_charges_e": {"Si1": 1.01, "Si4": 1.36, "Si7": 1.21}, "work_function_eV": {"clean": 4.94, "with_it": 4.66}, "d_band_centre_of_the_bonded_atoms_when_clean_eV": 0.61, "largest_move_of_a_slab_atom_Å": 0.18, "wavenumbers_cm-1": "83 110 144 165 193 232 301 367 409 437 475 481 537 565 600 625 635 680 688 870 956 1165 1167 1393 1434 1445 2027 2095 2100 2121", "poses_and_their_eV_above_it_on_the_structures_mesh": [["Si to 1 Si and 1 Ta; H to 1 Ta (×3); Si to 1 Si and 2 Ta", 0.0], ["Si to 2 Si and 2 Ta; H to 1 Ta (×3); Si to 1 Si and 2 Ta", 0.17]], "structure_Å": "Si1 0.00 0.00 1.36; H2 -0.43 -1.44 0.80; H3 -1.28 0.44 1.99; Si4 1.92 0.00 2.69; H5 1.62 0.89 3.86; H6 2.36 -1.34 3.20; Si7 3.62 0.94 1.33; H8 4.55 1.66 2.27; H9 2.87 2.42 0.80; H10 4.71 -0.36 1.21; Ta(s) -0.03 -1.31 -1.17; Si(s) 0.75 1.28 -0.42; Ta(s) 3.23 2.24 -1.06; Ta(s) 4.58 -0.60 -0.68; Si(s) 5.67 1.87 -0.04"}, "doubts": ["Some of these results are doubtful; see the notes after them."], "notes_on_the_results": {"doubts": ["In DFT 1 of its 4 starts didn't stay whole, and the lowest of those became SiH3SiHSiH* + 2 H*, so this minimum may be a high and short-lived one, whose energy is no guide to how strongly the face binds it."]}, "run_times": ["a search for a fragment's poses with the learned potential PET-MAD (97 atoms): 766 s on 16 vCPUs (AMD EPYC).", "relaxations with a learned potential, and not DFT (97 atoms): 18 s on one shared H100.", "rev-vdW-DF2 relaxation of a slab, 5 runs (87 to 97 atoms): 36 to 190 s each on 16 vCPUs (AMD EPYC).", "rev-vdW-DF2 single point on a slab, with a search for lower electronic states, 3 runs (87 to 97 atoms): 24 to 430 s each on 16 vCPUs (AMD EPYC).", "r²SCAN+rVV10 single point on a slab, with a search for lower electronic states, 2 runs (87 to 97 atoms): 135 to 260 s each on 16 vCPUs (AMD EPYC).", "optB88-vdW single point on a slab, with a search for lower electronic states, 2 runs (87 to 97 atoms): 43 to 103 s each on 16 vCPUs (AMD EPYC).", "RPBE single point on a slab, with a search for lower electronic states, 2 runs (87 to 97 atoms): 48 to 82 s each on 16 vCPUs (AMD EPYC).", "rev-vdW-DF2 force constants of an adsorbate by finite differences in the DFT code, 2 runs (97 atoms): 569 to 799 s each on 16 vCPUs (AMD EPYC)."]}